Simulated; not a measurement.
{"formula": "Rb2Sn2BiAs", "space_group": "P3m1", "property": "spin–orbit splittings at the band edges", "method": {"name": "r²SCAN with spin–orbit coupling", "program": "dft", "known_error": "In our tests on 11 semiconductors with no atom heavier than tellurium, r²SCAN's split-off energies were typically 5% under the measured ones (in Carrier and Wei, arXiv:cond-mat/0403409), while its gaps are usually too narrow, and its spin splittings have had only one test against measurement (Sakano et al., arXiv:1205.3005)."}, "notes": ["The bands, and so the gap, were made self-consistent with spin–orbit coupling, with no atom moved.", "The remaining notes are on the crystal's structure and ground state.", "Without spin–orbit coupling, the gap in r²SCAN+rVV10 of a compound of Pb, Bi or Po can be far wider than the real one, as it is in PbTe and Bi₂Te₃.", "With spin–orbit coupling a gap in r²SCAN+rVV10 is usually too narrow, so it needn't be nearer the real one than the gap without."], "structure": {"cell": {"a": 4.348, "c": 13.376}, "sites": [["Rb", "1a", 0, 0, 0], ["Rb", "1b", "1/3", "2/3", 0.4766], ["Sn", "1c", "2/3", "1/3", 0.2691], ["Sn", "1c", "2/3", "1/3", 0.7905], ["Bi", "1a", 0, 0, 0.6769], ["As", "1b", "1/3", "2/3", 0.1766]], "relaxed_in": "r²SCAN+rVV10", "starting_structure": "a calculated one from the Open Quantum Materials Database"}, "values": {"r²SCAN_gap_without_the_coupling_eV": 0.23, "r²SCAN_gap_with_the_coupling_eV": 0.0}, "ground_state": {"method": "r²SCAN+rVV10", "program": "dft", "energy_above_hull_meV_per_atom": 24, "magnetic_order": "none"}, "notes_on_the_results": {"notes": ["With the coupling any gap is under 0.05 eV in this functional, so there are no band edges to tell of."]}, "run_times": {"this_property": ["r²SCAN single point, 2 runs (6 atoms): 9 s (54 k-points) and 13 s (225 k-points) on 4 vCPUs (Intel Xeon).", "r²SCAN single point with band energies, 2 runs (6 atoms, 144 k-points): 9 s (bands at 4 k-points) and 18 s (bands at 69 k-points) on 4 vCPUs (Intel Xeon).", "r²SCAN+SOC single point with band energies (6 atoms, 72 k-points, with a search for the band edges over many further k-points): 30 s on 16 vCPUs (Intel Xeon).", "Together these used 11 vCPU-minutes."]}}